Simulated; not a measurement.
{"formula": "CaMnIrP2", "space_group": "I-4m2", "property": "magnetic moments under pressure", "method": {"name": "r²SCAN, from cells of slightly less and more volume with the shape and atoms relaxed, at 0 K", "program": "dft", "known_error": "In our tests of r²SCAN on three strongly magnetic metals, the net moment's fall with pressure was within 12% of the measured one in two of them, but three times too small in YFe₂, and in 29 crystals whose d ln m/d ln V was 1 or more, another meta-GGA found no magnetic order in half, and typically differed by a factor of two in the rest."}, "notes": ["The values leave out spin–orbit coupling.", "The remaining notes are on the crystal's structure and ground state.", "r²SCAN can give a metal moments that are too large, or that the real one lacks, and can choose the wrong order."], "structure": {"cell": {"a": 4.026, "c": 9.843}, "sites": [["Ca", "2a", 0, 0, 0], ["Mn", "2c", 0, 0.5, 0.25], ["Ir", "2d", 0, 0.5, 0.75], ["P", "4e", 0, 0, 0.38]], "relaxed_in": "r²SCAN", "starting_structure": "a calculated one from the Alexandria database"}, "values": {"log_moment_slope_with_log_volume": 0.69, "hydrostatic_bulk_modulus_GPa": 110}, "ground_state": {"method": "r²SCAN", "program": "dft", "energy_above_hull_meV_per_atom": 122, "magnetic_order": "antiferromagnetic"}, "notes_on_the_results": {"notes": ["With 2% less and more volume (steps of 0.02 in ln V), and the shape and atoms relaxed, in the same magnetic order, the pressure changes by +2.34 and −2.05 GPa, which is a bulk modulus of 110 GPa. Each 1% of volume changes a by 0.30% and c by 0.40%.", "The integral of the spin density's size, which is 0.77 μB per atom, changes by −1.53% when squeezed and by +1.24% when stretched, so d ln m/d ln V is 0.69."]}, "run_times": {"this_property": ["r²SCAN relaxation in a fixed cell, 8 runs (10 atoms, 576 k-points, spin-polarised, 3 steps): 15 to 48 s each on 16 vCPUs, summing to 4.4 min."]}}